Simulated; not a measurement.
{"formula": "Ag6NiF8", "space_group": "R-3", "property": "infrared spectrum", "method": {"name": "r²SCAN+U (U = 2.4 eV on Ni), from the harmonic vibrations at Γ and the Born charges, with those charges from Berry phases, and with the electronic permittivity in HSE06", "program": "dft", "known_error": "In our tests of r²SCAN on 200 measured infrared and Raman lines of 41 crystals, half of the frequencies were within 1.6% and nine in ten within 7%, soft ones worst, but no intensity was compared with a measurement; none of those tests was on a magnet."}, "notes": ["In our tests HSE06's electronic permittivity was 5% below the measured one in MnO, and 7 to 25% below PBEsol+U's in four oxides.", "By symmetry, the optical modes are 7Ag + 7Eg, seen in Raman spectra alone; and 7Au + 7Eu, seen in infrared spectra alone.", "Only a few kinds of bond are examined in naming a mode's motion, so it may also stretch others.", "The lines are at their harmonic, transverse frequencies. Stability away from Γ wasn't calculated. Intensities are areas, averaged over directions and for a mole of the formula as it's written. A relative one has the largest as 100, and is null where symmetry forbids the line. Brackets give the direction of the field that is absorbed. Only the main shares of the kinetic energy are given.", "The remaining notes are on the crystal's structure and ground state.", "In our tests on five chlorides and bromides, the gap in r²SCAN with a U was up to 1.5 eV too narrow. We have tested no fluoride, whose gap may be several eV too narrow.", "r²SCAN+U can choose the wrong magnetic order, or give one to a crystal that really has none."], "caution": "Some of these results are doubtful; see the notes after them.", "values": {"infrared_active_lines": 14, "strongest_line_cm-1": 221, "its_intensity_km_per_mol": 657, "total_intensity_km_per_mol": 2715, "highest_polar_longitudinal_frequency_cm-1": 425, "lines": [{"frequency_cm-1": 46, "symmetry": "Ag", "relative_intensity": null, "raman_active": true, "kinetic_energy": "Ag 89%"}, {"frequency_cm-1": 53, "symmetry": "Eg", "relative_intensity": null, "raman_active": true, "kinetic_energy": "Ag 94%"}, {"frequency_cm-1": 60, "symmetry": "Eu (⊥ c)", "relative_intensity": 8, "raman_active": false, "kinetic_energy": "Ag 91%"}, {"frequency_cm-1": 67, "symmetry": "Eg", "relative_intensity": null, "raman_active": true, "kinetic_energy": "Ag 91%"}, {"frequency_cm-1": 72, "symmetry": "Ag", "relative_intensity": null, "raman_active": true, "kinetic_energy": "Ag 86%"}, {"frequency_cm-1": 77, "symmetry": "Eu (⊥ c)", "relative_intensity": 2, "raman_active": false, "kinetic_energy": "Ag 82%"}, {"frequency_cm-1": 83, "symmetry": "Au (∥ c)", "relative_intensity": 12, "raman_active": false, "kinetic_energy": "Ag 82%, F 16%"}, {"frequency_cm-1": 90, "symmetry": "Au (∥ c)", "relative_intensity": 0, "raman_active": false, "kinetic_energy": "Ag 87%"}, {"frequency_cm-1": 106, "symmetry": "Ag", "relative_intensity": null, "raman_active": true, "kinetic_energy": "Ag 53%, F 47%"}, {"frequency_cm-1": 118, "symmetry": "Eg", "relative_intensity": null, "raman_active": true, "kinetic_energy": "Ag 86%"}, {"frequency_cm-1": 127, "symmetry": "Au (∥ c)", "relative_intensity": 24, "raman_active": false, "kinetic_energy": "F 49%, Ag 28%, Ni 23%", "motion": "shifts NiF₆ groups"}, {"frequency_cm-1": 143, "symmetry": "Ag", "relative_intensity": null, "raman_active": true, "kinetic_energy": "Ag 54%, F 46%"}, {"frequency_cm-1": 149, "symmetry": "Eu (⊥ c)", "relative_intensity": 54, "raman_active": false, "kinetic_energy": "F 65%, Ag 24%", "motion": "stretches Ag–F"}, {"frequency_cm-1": 152, "symmetry": "Eg", "relative_intensity": null, "raman_active": true, "kinetic_energy": "F 88%", "motion": "turns NiF₆ groups"}, {"frequency_cm-1": 172, "symmetry": "Au (∥ c)", "relative_intensity": 25, "raman_active": false, "kinetic_energy": "F 80%, Ag 19%", "motion": "stretches Ag–F"}, {"frequency_cm-1": 180, "symmetry": "Eu (⊥ c)", "relative_intensity": 5, "raman_active": false, "kinetic_energy": "F 65%, Ni 20%, Ag 15%", "motion": "bends NiF₆ groups"}, {"frequency_cm-1": 204, "symmetry": "Ag", "relative_intensity": null, "raman_active": true, "kinetic_energy": "F 86%", "motion": "stretches Ag–F"}, {"frequency_cm-1": 206, "symmetry": "Eg", "relative_intensity": null, "raman_active": true, "kinetic_energy": "F 88%", "motion": "stretches Ag–F"}, {"frequency_cm-1": 218, "symmetry": "Au (∥ c)", "relative_intensity": 0, "raman_active": false, "kinetic_energy": "F 73%, Ni 19%", "motion": "bends NiF₆ groups"}, {"frequency_cm-1": 221, "symmetry": "Eu (⊥ c)", "relative_intensity": 100, "raman_active": false, "kinetic_energy": "F 89%", "motion": "stretches Ag–F"}, {"frequency_cm-1": 232, "symmetry": "Ag", "relative_intensity": null, "raman_active": true, "kinetic_energy": "F 96%", "motion": "bends NiF₆ groups"}, {"frequency_cm-1": 240, "symmetry": "Au (∥ c)", "relative_intensity": 16, "raman_active": false, "kinetic_energy": "F 82%, Ni 18%", "motion": "bends NiF₆ groups"}, {"frequency_cm-1": 272, "symmetry": "Eu (⊥ c)", "relative_intensity": 35, "raman_active": false, "kinetic_energy": "F 75%, Ni 22%", "motion": "bends NiF₆ groups"}, {"frequency_cm-1": 277, "symmetry": "Eg", "relative_intensity": null, "raman_active": true, "kinetic_energy": "F 97%", "motion": "stretches Ag–F"}, {"frequency_cm-1": 321, "symmetry": "Eg", "relative_intensity": null, "raman_active": true, "kinetic_energy": "F 99%", "motion": "stretches Ni–F antisymmetrically"}, {"frequency_cm-1": 372, "symmetry": "Au (∥ c)", "relative_intensity": 51, "raman_active": false, "kinetic_energy": "F 70%, Ni 30%", "motion": "stretches Ni–F antisymmetrically"}, {"frequency_cm-1": 384, "symmetry": "Eu (⊥ c)", "relative_intensity": 81, "raman_active": false, "kinetic_energy": "F 73%, Ni 27%", "motion": "stretches Ni–F antisymmetrically"}, {"frequency_cm-1": 430, "symmetry": "Ag", "relative_intensity": null, "raman_active": true, "kinetic_energy": "F 100%", "motion": "stretches Ni–F symmetrically"}]}, "structure": {"cell": {"a": 7.078, "c": 14.103}, "sites": [["Ag", "18f", 0.0057, 0.4199, 0.0926], ["Ni", "3a", 0, 0, 0], ["F", "6c", 0, 0, 0.3473], ["F", "18f", 0.0272, 0.2435, 0.918]], "relaxed_in": "r²SCAN+U (U = 2.4 eV on Ni)", "starting_structure": "a calculated one from the Alexandria database"}, "ground_state": {"method": "r²SCAN+U", "program": "dft", "energy_above_hull_meV_per_atom": 16, "magnetic_order": "ferromagnetic", "kind_of_order_is_decided_in_this_method": false}, "notes_on_the_results": {"notes": ["The second strongest line, at 384 cm⁻¹, is 81% as strong as the strongest, so a small error could make them change places.", "The Born charges, as means over directions and each element's atoms, are 1.38 for Ag, 2.19 for Ni and −1.31 for F. A line's dipole needn't follow from the mean Born charges, since their principal values run from −1.61 to −1.04 for F.", "The remaining notes are on the crystal's structure and ground state.", "The magnetic order is undecided, since the lowest states are too close to rank with confidence."]}, "run_times": {"this_property": ["r²SCAN+U finite-difference Γ-point phonons with their ground state (15 atoms, 5×5×5 k-mesh, spin-polarised): 8.2 min on 16 vCPUs (Intel Xeon).", "r²SCAN+U single point with Berry-phase polarisation, 16 runs (15 atoms, 6×6×6 k-mesh, spin-polarised): 14 s to 2.4 min each on 16 vCPUs, summing to 20 min.", "HSE06 single point (15 atoms, 50 k-points, spin-polarised): 49 s on 16 vCPUs (Intel Xeon).", "HSE06 DFPT permittivity and Born charges with their ground state (15 atoms, 50 k-points, further k-points of its own for the field's response, spin-polarised): 8.6 min on 32 vCPUs (Intel Xeon).", "Together these used 12 vCPU-hours."]}}